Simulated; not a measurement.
{"film": "amorphous In–Sn oxide (In:Sn = 9:1)", "defect": "one H in an oxygen vacancy", "series": "Single H atoms in oxygen vacancies in amorphous In–Sn oxide (In:Sn = 9:1), from site to site", "method": "Plane-wave PAW DFT in our DFT code, at the one k-point (¼, ¼, ¼) and at the film's own fixed lattice. r²SCAN found the structures, with the middle of a smooth cutoff at 330 eV in the searches and then at 540 eV. HSE06, DD-PBE0 and HISS are single points at those structures, at 510 eV. DD-PBE0 has 1/ε∞ = 0.242 of exact exchange, by the film's calculated ε∞, and HISS is a double range-separated hybrid. An even number of electrons was relaxed without spin, and then tested for a lower magnetic state in r²SCAN, but in the hybrids only at saddles with a narrow gap. \"HSE06, relaxed\" is no single point, but has each structure converged again in HSE06. At each charge DFT relaxed starting structures about the site, and for a full shell that stayed there a learned potential proposed more. The lowest form at the site was taken, which needn't be the lowest in the cell. Where hops were searched, it then settled, step by step, into any lower minimum that it reaches with its electrons kept, either over less than 0.2 eV or, if that minimum is no hop away, by a way no higher than its lowest hop. Values are for the settled form unless they say otherwise. Only forms with the H on metal were searched, and a hydroxyl beside trapped electrons may lie lower, as one did by 1.1 eV in r²SCAN in a cell of amorphous SnO₂. Further electrons count as the defect's if a metal within 4.2 Å of the H has a good share of them, so their trap may be a new bond beside it. Some starts at −1 moved metals, an O or the H by 1 to 3 Å to make room for one, and how fast such a form arises is unknown. The learned potential followed up only the first round of those starts, and only where that gave a new or lower form. A formation energy has the Fermi level at the conduction edge, counts O from ½O₂ and H from ½H₂ at rest, and has Kumagai and Oba's correction for a charge's images. A level (q/q′) is the Fermi level at which those charges tie. Levels are counted from the same method's conduction edge in the perfect cell, with its atoms at rest, so a negative one is in the gap and a positive one in the band. That edge is at Γ, from a 2×2×2 mesh. Electrons that spread over more than a quarter of the atoms are the band's, and give no value. Atoms' shares and charges, lengths and harmonic wavenumbers are r²SCAN's. A free energy adds the ideal gas and three modes for each atom that comes or goes, and no other change in the film's vibrations or edges. To see whether the glass itself had relaxed, each full shell's form was undone, with any missing O put back in the best of up to 25 holes. A form one hop away wasn't, and may include such a gain. It's the end of one of the lowest few hops, and others may end lower. A metal counts as bonded to O and to H within 2.65 and 2.45 Å for In and 2.6 and 2.35 Å for Sn. A bond to O is broken or made if it passes that by 0.15 Å on both sides. Coordinates are in Å from the O, the vacant site, the H or the middle of two H.", "film's_making": "The film is modelled by 6 cubic and periodic cells of 153 atoms, with no surface and no hydrogen of their own. They're fully oxidised (In at +3, Sn at +4), so no cation dopes them, and they have no carriers. A learned potential cooled each from a melt, at 30 K/ps from 1,900 to 700 K, at no pressure. Its cations began mixed at random, and cells so small can't show whether they would separate. 6 more of this film's cells were dropped for beginning to crystallise. r²SCAN relaxed the cells to zero pressure, though a cube keeps a shear stress, mostly of 1 to 2 GPa, and aged them: it put a vacancy (neutral, and +2) or a proton at each O, or a hydride beside each metal atom, relaxed, undid that and relaxed again, and kept forms that were over 0.04 eV lower with no O–O or metal–metal bond. A wider search can still find lower ones. A sputtered or ALD film isn't made so, and its structure may differ.", "known_errors": "A random sample of defects was repeated, across some tens of amorphous oxides of In or Sn with various other cations. At the same structures, 34 r²SCAN levels differed in VASP by 0.03 eV, and 70 formation energies by 0.05 (root mean squares; 2 and 4% of the gap). From each method's conduction edge, 136 levels lay on average 0.53 eV higher in r²SCAN than in the RPA with G₀W₀'s edge, and 0.38 higher in HSE06 (20 and 14% of G₀W₀'s gap). DD-PBE0's and HISS's differed from the RPA's by 2 and 4% of it (root mean squares), though their gaps are 19 and 23% wider. None of those was a one-electron level, or that of a hydroxyl's own search. The following tests are of the same methods in amorphous In–Ga–Zn oxides, and not in this film. At 34 sites r²SCAN's search was repeated with twice the effort and another seed. Of their 60 forms, 49 kept their energy within 0.05 eV. Seven came out lower, by up to 0.4 eV (about 30% of r²SCAN's gap), and four higher, by up to 0.75. Forms in five compositions were relaxed again in cells eight times as large, in r²SCAN at the lower cutoff and with no new search. Some bare vacancies then gave their electrons to the band, and fell by 0.4 to 1.5 eV (30% of r²SCAN's gap or more), so the small cell can hold forms that a film wouldn't. They were all three neutral ones whose filled level lay within 0.3 eV of the conduction edge, three of 13 from there to 0.7, and seven of nine at +1 within 0.6, but none of 13 deeper forms. With electrons kept at the defect, 39 levels moved by 0.05 eV (root mean square; 4% of that gap), and 81 formation energies by 0.06, but 20 others, in which more than five atoms move over 0.5 Å, by 0.18 (15%). Those tests were made before starts that rearrange the film were added at −1. With about twice the starts, that form's energy then stayed within 0.05 eV at 11 of 16 sites, fell at two, by up to 0.7 eV (about half of r²SCAN's gap), and rose at three, by up to 0.5. In cells eight times as large, 20 forms with two electrons trapped beside one H were relaxed again too. Five of the nine whose filled level lay over r²SCAN's conduction edge or within 0.3 eV of it gave them to the band, but none of 11 deeper ones. With their electrons kept, their levels moved by 0.05 eV (root mean square; 3% of r²SCAN's gap).", "lab_check": "Nothing that this method gives for defects in this film has been checked against measurements. Against six measured amorphous oxides with Sn or Mg, HSE06's gaps were on average 31% too narrow, and HISS's and DD-PBE0's 12 and 15% off (root mean squares). What follows is of the same method in oxides of In, Ga and Zn alone. We found no measured thermodynamic level or formation energy of this defect in an amorphous film, so those and their trends with composition are unchecked. In crystalline ZnO, r²SCAN makes H on an O site a shallow donor, as is observed. Five of hydrogen's harmonic wavenumbers in crystalline ZnO and In₂O₃ were 5.3% from measured ones in r²SCAN (root mean square, with the stretches' anharmonicity taken out), which just misses our bar of 5%. This defect's two were 8% low and 5% high. HSE06's gap of amorphous InGaZnO₄ is 21% under measured ones, and DD-PBE0's and HISS's are 8 to 9% over.", "cell": {"atoms": "In54 Sn6 O93", "side_Å": 12.61, "film's_density_g/cm³": 6.94}, "site": "cell 4, site 77 (In4), an O that was chosen at random, apart from its cell's others", "that_O_in_the_perfect_film": {"its_metals_(and_how_many_O_each_has)": "In at 2.07 Å (6 O), In at 2.10 Å (6 O), In at 2.29 Å (6 O), In at 2.38 Å (6 O)", "Bader_charge_e": -1.29, "electron's_potential_energy_over_the_mean_at_O_eV": 0.18, "atoms_within_3.5_Å_xyz": "O 0.00 0.00 0.00; In 0.84 -1.63 0.96; In -1.95 -0.12 -0.76; In 0.58 1.46 1.67; In 1.39 1.13 -1.56; O -0.43 0.88 -2.56; O 2.27 1.70 0.27; O -0.63 2.72 0.59; O 1.36 -0.29 2.64; O 1.86 -0.87 -2.33; O 0.96 -2.84 -0.83; O 2.95 -1.11 0.55; O -3.09 1.00 0.63; O -2.68 -1.93 0.07; O -0.74 -2.25 2.42; O -1.02 1.04 3.08"}, "cell's_gap_eV": {"r²SCAN": 1.04, "HSE06": 1.98, "DD-PBE0": 2.59, "HISS": 2.89, "HSE06, relaxed": 2.07}, "calculated_static_permittivity_in_the_correction": 17.5, "charges": [{"charge": "+1", "starting_structures": "24", "hydrogen_is": "H on metal", "hydrogen": [{"nearest_O_Å": 2.614, "its_metals": "In at 1.83 Å (5 O), In at 1.91 Å (5 O)", "Bader_charge_e": -0.45}], "from_the_chosen_site_Å": 0.46, "film's_change": {"furthest_move": "O by 1.12 Å", "move_over_0.5_Å": "3 O", "bonds_broken": "2 In–O", "bonds_made": "3 In–O and 1 Sn–O"}, "atoms_within_3.5_Å_xyz": "H 0.00 0.00 0.00; In 0.98 -1.20 0.98; In -1.73 0.21 -0.78; O -0.22 1.27 -2.28; O 1.20 -2.43 -0.84; O -0.36 2.83 0.32; O 1.22 0.24 2.62; In 0.90 2.18 1.81; O -2.53 -1.59 0.04; In 1.79 1.68 -1.71; O -2.64 1.28 0.79; O -0.59 -1.89 2.41; O 2.10 -0.42 -2.34; O 2.44 2.01 0.25; O 3.08 -0.71 0.56; O -1.57 -1.34 -2.63; In 0.59 -1.78 -2.86", "H's_wavenumbers_cm⁻¹": [1660, 791, 580], "formation_energy_eV": {"r²SCAN": 2.12, "HSE06": 2.18, "DD-PBE0": 2.44, "HISS": 2.98, "HSE06, relaxed": 2.25}, "of_which_the_images'_correction_in_r²SCAN_eV": 0.07, "a_lower_form_one_hop_away": {"hop": "from H on metal to a hydroxyl", "barrier_in_r²SCAN_eV": 1.07, "formation_energy_eV": {"r²SCAN": 1.34, "HSE06": 1.5, "DD-PBE0": 1.75, "HISS": 2.69, "HSE06, relaxed": 1.51}}, "to_add_for_a_free_energy_eV": {"for its H, against 0.05 bar of H₂": {"100 °C": 0.3}, "note": "Those two gases can't be in equilibrium together. In H₂, water sets a far lower potential for O, which wasn't calculated."}}, {"charge": "0", "starting_structures": "3, of which 3 gave electrons to the conduction band", "no_form": "r²SCAN found none here, and the hybrids weren't tried."}, {"charge": "−1", "starting_structures": "97, of which 84 gave electrons to the conduction band and 5 trapped their charge elsewhere in the film", "hydrogen_is": "H on metal", "hydrogen": [{"nearest_O_Å": 2.75, "its_metals": "In at 1.82 Å (5 O), In at 2.31 Å (3 O)", "Bader_charge_e": -0.45}], "trapped_electrons": {"of_the_highest_filled_level": "In with 3 O has 21% (and gains 0.79 e), In with 6 O has 14% (and gains 0.43 e)", "closest_of_those_metals": "In–In at 2.89 Å, against 3.83 in the perfect film"}, "from_the_chosen_site_Å": 0.43, "film's_change": {"furthest_move": "O by 2.62 Å", "move_over_0.5_Å": "6 O and 1 In", "bonds_broken": "5 In–O", "bonds_made": "9 In–O and 1 Sn–O"}, "atoms_within_3.5_Å_xyz": "H 0.00 0.00 0.00; In 0.95 -1.29 0.86; In -2.31 0.10 0.13; O -1.91 -1.97 0.19; O -0.34 2.75 0.28; In 0.95 2.01 1.72; O 1.33 0.09 2.58; O 0.17 1.08 -2.76; O 1.29 -2.51 -0.93; In 2.01 1.57 -1.82; O 2.49 1.93 0.19; O 3.12 -0.78 0.48; O -0.46 -2.04 2.50; O 2.32 -0.57 -2.46; O -2.53 1.72 -1.61; In 0.62 -1.79 -2.89", "H's_wavenumbers_cm⁻¹": [1442, 666, 595], "trapped_electrons'_Kohn–Sham_level_eV": {"r²SCAN": -0.16, "HSE06": -0.69, "DD-PBE0": -1.29, "HISS": -1.27, "HSE06, relaxed": -0.81}, "formation_energy_eV": {"r²SCAN": 5.44, "HSE06": 5.29, "DD-PBE0": 5.0, "HISS": 5.61, "HSE06, relaxed": 5.24}, "of_which_the_images'_correction_in_r²SCAN_eV": 0.04, "to_add_for_a_free_energy_eV": {"note": "Those two gases can't be in equilibrium together. In H₂, water sets a far lower potential for O, which wasn't calculated."}}], "level_(+1/−1)_from_the_conduction_edge_eV": {"r²SCAN": 1.66, "HSE06": 1.56, "DD-PBE0": 1.28, "HISS": 1.32, "HSE06, relaxed": 1.5}, "that_level_with_the_lower_forms_one_hop_away_eV": {"r²SCAN": 2.05, "HSE06": 1.9, "DD-PBE0": 1.63, "HISS": 1.46, "HSE06, relaxed": 1.87}, "stable_charge_at_the_conduction_edge,_before_any_hop": {"r²SCAN": "+1", "HSE06": "+1", "DD-PBE0": "+1", "HISS": "+1", "HSE06, relaxed": "+1"}, "those_methods_agree_on_it": true, "formation_energy_of_this_site's_vacancy_with_no_H,_before_any_settling_elsewhere,_by_charge_eV": {"+2": {"r²SCAN": 2.19, "HSE06": 2.37, "DD-PBE0": 2.92, "HISS": 3.71, "HSE06, relaxed": 2.48}, "0": {"r²SCAN": 2.82, "HSE06": 2.79, "DD-PBE0": 2.78, "HISS": 3.51, "HSE06, relaxed": 2.8}}, "energy_of_filling_it_from_H₂,_for_each_H,_with_electrons_at_the_conduction_edge_eV": {"from charge 0 to +1": {"r²SCAN": -0.7, "HSE06": -0.61, "DD-PBE0": -0.33, "HISS": -0.53, "HSE06, relaxed": -0.55}, "from charge +2 to +1": {"r²SCAN": -0.07, "HSE06": -0.2, "DD-PBE0": -0.47, "HISS": -0.74, "HSE06, relaxed": -0.23}}, "notes": ["At charge +1, the film doesn't go back once the defect is undone, but in r²SCAN stays 0.05 eV over where it began.", "At charge −1, in r²SCAN, the highest filled level lies over the conduction edge or within 0.3 eV of it, so in a larger cell the band may take its electrons.", "At charge −1, a start whose charge was trapped further off, and so doesn't count as this defect's, lay 1.1 eV lower in the search.", "At charge −1, the film doesn't go back once the defect is undone, but in r²SCAN stays 0.05 eV over where it began."], "note_on_the_runs": "A run of rough relaxations has up to four, with the time of all and the steps of the longest.", "run_times": ["rough r²SCAN relaxations of a search, in our DFT code, 53 runs (153 atoms): 58 to 5,241 s each on 4 vCPUs (AMD EPYC, AMD EPYC 9755, Intel Xeon).", "relaxations with a learned potential, and not DFT (153 atoms): 6 s on one shared H100.", "r²SCAN relaxation and single point, in our DFT code, 5 runs (153 atoms): 145 to 455 s each on 8 vCPUs (AMD EPYC, AMD EPYC 9755, Intel Xeon).", "single points in HSE06, DD-PBE0, HISS, with the search for lower states, in our DFT code, 3 runs (153 atoms): 34 to 41 s each on one H100.", "HSE06 relaxation and single point, in our DFT code, 3 runs (153 atoms): 22 to 28 s each on one H100.", "r²SCAN force constants by finite differences, in our DFT code, 3 runs (153 atoms): 235 to 342 s each on 8 vCPUs (AMD EPYC 9755, Intel Xeon).", "the molecule O₂ in each method, in our DFT code (2 atoms): 290 s on 8 vCPUs (AMD EPYC).", "the molecule H₂ in each method, in our DFT code (2 atoms): 97 s on 8 vCPUs (AMD EPYC).", "single points in r²SCAN, HSE06, DD-PBE0, HISS, with the search for lower states, in our DFT code (153 atoms): 103 s on one H100.", "single points in HSE06, with the search for lower states, in our DFT code (153 atoms): 47 s on one H100."]}